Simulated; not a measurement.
{"formula": "Ce2CoRu3", "space_group": "R-3m", "property": "orbital make-up of the electronic states", "method": {"name": "r²SCAN, with Löwdin's projections of the states", "program": "our DFT code", "known_error": "In our tests on 61 crystals, our DFT code and VASP agreed within 0.05 eV on a centre and 1 point on a share nine times in ten, but another choice of orbitals often changes a share by 10 to 60% of itself, and typically moves a centre by 0.1 eV, or by 0.3 for an early metal's d and 0.7 for a metal's p."}, "notes": ["Our DFT code projects the states on free atoms' orbitals, made orthogonal by Löwdin's method, and our own script averages over energy, so counts and shares are approximate.", "A shell's centre is the mean energy of the middle 80% of its filled states, over all its element's atoms, and its marks are the means around their 10% and 90% points. Its count includes its share of the bonds, so a formally empty shell has one too.", "Energies are from the Fermi level, and states are counted down to −12 eV, or −17 for Ce 5d. A shell may have gaps between its marks, so its centre is a mean and needn't be a level. Weight in a distant band can pull a mark far out, and the centre too.", "Densities of states are of both spins, and are converged to about 5%, except beside narrow peaks and in dips. Those at the Fermi level are averaged over about 0.1 eV, so beside a steep edge they take in its tail.", "The rest of the states lies in shells that aren't named, such as most elements' outer s, or in no orbital, as between the atoms. Most metals' empty p shells aren't projected on, so their neighbours' counts and shares take in part of that weight.", "The d shell of Ce is wide enough to take in part of the neighbours' states, so its weight in the filled states and at the Fermi level can be too high.", "These states are calculated without spin–orbit coupling, which would split Ce 4f.", "The remaining notes are on the crystal's structure and ground state.", "r²SCAN leaves the 4f electron of trivalent Ce at the Fermi level, which can make an insulator a metal. A partly filled 4f shell has several states in r²SCAN, and a calculation can end in one that is up to 0.1 eV per atom above the lowest. r²SCAN puts the magnetic metals Cr, Fe and Co too low in energy beside many of their compounds, so one that has been made can seem unstable, most of all where that element is among its competing phases.", "r²SCAN can give a metal moments that are too large, or that the real one lacks, and can choose the wrong order."], "caution": "The crystal's structure or ground state is in some doubt; see the notes after the results.", "structure": {"cell": {"a": 5.552, "c": 11.602}, "sites": [["Ce", "6c", 0, 0, 0.3681], ["Co", "3a", 0, 0, 0], ["Ru", "9d", 0.5, 0, 0.5]], "relaxed_in": "r²SCAN", "starting_structure": "a calculated one, made by putting other elements into a structure from the Materials Project or the Crystallography Open Database and relaxing it with the learned potential PET-OMat"}, "values": {"filled_shells": {"Ce 5d": {"electrons_per_atom": 2.5, "centre_eV": -2.57, "lower_mark_eV": -4.4, "upper_mark_eV": -0.7}, "Ce 4f": {"electrons_per_atom": 1.1, "centre_eV": -1.02, "lower_mark_eV": -2.8, "upper_mark_eV": -0.1}, "Co 3d": {"electrons_per_atom": 7.6, "centre_eV": -2.81, "lower_mark_eV": -4.3, "upper_mark_eV": -0.8}, "Ru 4d": {"electrons_per_atom": 7.3, "centre_eV": -2.32, "lower_mark_eV": -4.2, "upper_mark_eV": -0.7}}, "states_at_the_fermi_level_per_eV_per_atom": 1.07, "mean_states_per_eV_per_atom_in_ranges_from_the_fermi_level": {"−1.5 to 0 eV": 1.33, "−0.3 to 0 eV": 0.99, "0 to 0.3 eV": 1.1, "0 to 1.5 eV": 3.51}, "shares_at_the_fermi_level_percent": {"Ce 4f": 35, "Ru 4d": 34, "Co 3d": 14, "Ce 5d": 10, "the rest": 7}, "states_at_the_fermi_level_per_eV_per_atom_of_its_element": {"Ce 5d": 0.33, "Ce 4f": 1.12, "Co 3d": 0.9, "Ru 4d": 0.73}}, "ground_state": {"method": "r²SCAN", "program": "our DFT code", "energy_above_hull_meV_per_atom": 78, "magnetic_order": "ferromagnetic", "kind_of_order_is_decided_in_this_method": false}, "notes_on_the_results": {"notes": ["Within 1.5 eV of the Fermi level the density of states, per eV and atom and averaged over about 0.1 eV, is highest (5.74) at +1.00 eV. It stays above half of that from +0.48 to +1.38 eV. Within 1.5 eV of the Fermi level it is lowest (0.86) at −0.25 eV.", "The remaining notes are on the crystal's structure and ground state.", "The magnetic order is undecided, since the lowest states are too close to rank with confidence."]}, "run_times": {"this_property": ["Our DFT code, r²SCAN single point with density of states (6 atoms, 8×8×8 k-mesh, 15×15×15 k-mesh for the density of states, spin-polarised): 61 s on 16 vCPUs (Intel Xeon)."]}}